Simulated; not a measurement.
{"formula": "SrGa2S4", "space_group": "Fddd", "property": "relaxed structure and ground state", "method": {"name": "r²SCAN+rVV10", "program": "dft", "in_general": "The crystal is relaxed with density functional theory in a plane-wave PAW code, using r²SCAN+rVV10, with spin. That is r²SCAN, a meta-GGA functional, with the nonlocal rVV10 term for dispersion forces. DFT starts from a learned potential's guess (PET-MAD or PET-OMat) where that lies near the starting structure, and from the starting structure too where the guess goes far. A few collinear magnetic orders are tried wherever a moment survives, and the relaxation keeps the starting symmetry unless such an order lowers it. All this is at 0 K, for perfectly ordered crystals, without zero-point energy, spin–orbit coupling or a Hubbard U."}, "values": {"volume_Å3_per_atom": 23.24, "density_g_per_cm3": 3.63, "formation_energy_eV_per_atom": -1.386, "cohesive_energy_eV_per_atom": 4.29, "band_gap_eV": 3.2, "least_direct_gap_eV": 3.22, "magnetic_order": "none"}, "structure": {"origin_choice": 2, "cell": {"a": 12.203, "b": 20.492, "c": 20.821}, "sites": [["Sr", "8a", 0.125, 0.125, 0.125], ["Sr", "8b", 0.125, 0.125, 0.625], ["Sr", "16g", 0.125, 0.125, 0.3732], ["Ga", "32h", 0.0854, 0.3039, 0.2498], ["Ga", "32h", 0.1237, 0.2623, 0.7506], ["S", "32h", 0.0011, 0, 0.9173], ["S", "32h", 0.0013, 0.2504, 0.6676], ["S", "32h", 0.0051, 0.3446, 0.4989], ["S", "32h", 0.0147, 0.0782, 0.7511]], "relaxed_in": "r²SCAN+rVV10", "starting_structure": "a calculated one from the Materials Project", "before_relaxation": {"space_group": "Fddd", "origin_choice": 2, "cell": {"a": 12.242, "b": 20.575, "c": 20.993}, "sites": [["Sr", "8a", 0.125, 0.125, 0.125], ["Sr", "8b", 0.125, 0.125, 0.625], ["Sr", "16g", 0.125, 0.125, 0.3733], ["Ga", "32h", 0.0857, 0.3034, 0.2499], ["Ga", "32h", 0.1235, 0.2628, 0.7504], ["S", "32h", 0.001, 0, 0.9179], ["S", "32h", 0.0011, 0.2503, 0.6683], ["S", "32h", 0.0061, 0.3452, 0.499], ["S", "32h", 0.0149, 0.0772, 0.751]]}}, "notes_on_the_results": {"notes": ["Relaxed SrGa₂S₄: space group Fddd, 56 atoms in the primitive cell, 23.24 Å³ per atom, 3.63 g/cm³", "Neighbours: Sr1, Sr2 and Sr3 have 8 S at 3.09 to 3.12 Å. Ga1 and Ga2 have 4 S at 2.24 to 2.30 Å [GaS₄, with angles of 97 to 123°]. S1 and S2 have 2 Ga at 2.29 to 2.30 Å (83° apart) and 2 Sr at 3.09 to 3.12 Å. S3 and S4 have 2 Ga at 2.24 to 2.30 Å (113 to 114° apart) and 2 Sr at 3.09 to 3.10 Å. The shortest Ga–Ga distance is 3.04 Å and Sr–Ga 3.84 Å.", "Formation energy: −1.386 eV per atom, from fcc Sr (space group Fm-3m, ferromagnetic in r²SCAN+rVV10, unlike the real metal; the moments lower it by about 8 meV per atom), α-Ga (space group Cmce) and orthorhombic S₈ (space group Fddd).", "Magnetism: no moments survive from a start with parallel spins.", "Band gap (r²SCAN+rVV10): 3.20 eV, indirect, from a point near k = (0, 0.75, 0) to a point near k = (0, 0.22, 0). At their nearest, the two edges' k-points lie 0.16 Å⁻¹ apart. The least direct gap is 3.22 eV, at a point near k = (0, 0.44, 0). Here k is in the reciprocal axes of the conventional cell."]}, "run_times": {"this_calculation": ["The learned potential PET-MAD, first guess at the structure, which DFT may not use (56 atoms): 9 s on 4 vCPUs (AMD EPYC).", "r²SCAN+rVV10 single point, 2 runs (56 atoms): 26 s (2×2×2 k-mesh, spin-polarised) and 45 s (32 k-points) on 16 vCPUs (Intel Xeon).", "r²SCAN+rVV10 relaxation (56 atoms, 2×2×2 k-mesh, 5 steps): 30 s on 16 vCPUs (AMD EPYC).", "r²SCAN+rVV10 single point with band energies, 3 runs (56 atoms, 2×2×2 k-mesh): from 28 s (bands at 15 k-points) to 55 s (bands at 21 k-points) on 16 vCPUs, summing to 2.0 min.", "Together these used 60 vCPU-minutes."]}}